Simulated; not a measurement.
{"formula": "BaPuTiO6", "space_group": "P-31c", "property": "magnetic ground state among collinear orders", "method": {"name": "r²SCAN+U (U = 1 eV on Pu and 1.4 eV on Ti)", "program": "dft", "known_error": "Our tests don't give its error for the magnetic order of a compound of Np or Pu, and it can choose the wrong order, or give one to a crystal that really has none."}, "notes": ["The moments are spins alone, and a site's is that within a sphere whose radius is about 0.4 of its atom's shortest bond.", "The values with spin–orbit coupling rest on a further run, with no atom moved and the spins started along c. All the others leave it out. A small change in an actinide's spin doesn't show that the coupling matters little.", "The moments on plutonium are the spins alone, without the orbital moment, which opposes the spin and is usually as large or larger. The real moments on plutonium, and their order, may be quite different, or they may vanish.", "With spin–orbit coupling a gap in r²SCAN+U is usually too narrow, so it needn't be nearer the real one than the gap without."], "caution": "Some of these results are doubtful; see the notes after them.", "values": {"magnetic_order": "ferromagnetic", "kind_of_order_is_decided_in_this_method": false, "net_moment_μB_per_formula_unit": 2.0, "magnetisation_T": 0.16, "site_moments_μB": {"Pu": 2.13, "O": -0.09}, "with_spin_orbit": {"sizes_of_spin_moments_μB": {"Pu": 1.95}, "net_spin_moment_μB_per_formula_unit": 1.91}, "without_it_on_the_same_k_points": {"sizes_of_spin_moments_μB": {"Pu": 2.13}, "net_spin_moment_μB_per_formula_unit": 2.0}, "list_of_orders": [{"order": "parallel spins", "energy_meV_per_magnetic_atom": 0}, {"order": "spins opposed in none of the Pu–Pu pairs at 5.42 Å and half at 6.48 Å", "energy_meV_per_magnetic_atom": 0.1}, {"order": "spins opposed in none of the Pu–Pu pairs at 5.42 Å and all at 6.48 Å", "energy_meV_per_magnetic_atom": 0.3}, {"order": "spins opposed in 2/3 of the Pu–Pu pairs at 5.42 Å and 2/3 at 6.48 Å", "energy_meV_per_magnetic_atom": 5.4}]}, "structure": {"cell": {"a": 5.424, "c": 11.354}, "sites": [["Ba", "2b", 0, 0, 0], ["Pu", "2c", "1/3", "2/3", 0.25], ["Ti", "2d", "2/3", "1/3", 0.25], ["O", "12i", 0.0117, 0.3892, 0.6529]], "relaxed_in": "r²SCAN+U (U = 1 eV on Pu and 1.4 eV on Ti)", "starting_structure": "a calculated one from the Alexandria database"}, "ground_state": {"method": "r²SCAN+U", "program": "dft", "energy_above_hull_meV_per_atom": 93}, "notes_on_the_results": {"notes": ["By their coarse meshes of k-points, the list's energies can be several meV off.", "The magnetic order is undecided, since the lowest states are too close to rank with confidence. One of them has opposed spins and no net moment, and the values are for another.", "This is the lowest state found from seven collinear starts. The list's distances and energies, per Pu, are from rougher runs with fewer k-points, on the structure relaxed from parallel spins. The gap depends on the order: in r²SCAN+U and on the same k-points, another state, with opposed spins and no net moment, has a gap that is 0.09 eV wider. The list leaves out further states, from +5.4 up.", "The electrons with a U may settle in several states, and this is the lowest that a search found in this cell."]}}